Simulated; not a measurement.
{"formula": "BaSn2Sb2", "space_group": "R-3m", "property": "orbital make-up of the electronic states", "method": {"name": "r²SCAN+rVV10, with Löwdin's projections of the states", "program": "our DFT code", "known_error": "In our tests on 61 crystals, our DFT code and VASP agreed within 0.05 eV on a centre and 1 point on a share nine times in ten, but another choice of orbitals often changes a share by 10 to 60% of itself, and typically moves a centre by 0.1 eV, or by 0.3 for an early metal's d and 0.7 for a metal's p."}, "notes": ["Our DFT code projects the states on free atoms' orbitals, made orthogonal by Löwdin's method, and our own script averages over energy, so counts and shares are approximate.", "A shell's centre is the mean energy of the middle 80% of its filled states, over all its element's atoms, and its marks are the means around their 10% and 90% points. Its count includes its share of the bonds, so a formally empty shell has one too.", "Energies are from the Fermi level, and states are counted down to −17 eV. A shell may have gaps between its marks, so its centre is a mean and needn't be a level. Weight in a distant band can pull a mark far out, and the centre too.", "Densities of states are of both spins, and are converged to about 5%, except beside narrow peaks and in dips. Those at the Fermi level are averaged over about 0.1 eV, so beside a steep edge they take in its tail.", "The rest of the states lies in shells that aren't named, such as most elements' outer s, or in no orbital, as between the atoms. Most metals' empty p shells aren't projected on, so their neighbours' counts and shares take in part of that weight.", "The empty d shell of Ba is projected on for the shares, and not for the counts.", "The d shell of Ba is wide enough to take in part of the neighbours' states, so its weight at the Fermi level can be too high.", "These states are calculated without spin–orbit coupling, which would split Ba 5p, Sb 5p and Sn 5p.", "The remaining notes are on the crystal's structure and ground state.", "The ground state's two gaps alone don't show whether spin–orbit coupling has inverted the bands."], "caution": "The crystal's structure or ground state is in some doubt; see the notes after the results.", "values": {"filled_shells": {"Ba 5p": {"electrons_per_atom": 6.0, "centre_eV": -14.52, "lower_mark_eV": -14.7, "upper_mark_eV": -14.1}, "Sn 5s": {"electrons_per_atom": 1.8, "centre_eV": -6.98, "lower_mark_eV": -10.5, "upper_mark_eV": -1.8}, "Sn 5p": {"electrons_per_atom": 2.2, "centre_eV": -3.32, "lower_mark_eV": null, "upper_mark_eV": -1.7}, "Sb 5s": {"electrons_per_atom": 1.7, "centre_eV": -9.84, "lower_mark_eV": -11.0, "upper_mark_eV": -6.5}, "Sb 5p": {"electrons_per_atom": 3.9, "centre_eV": -3.06, "lower_mark_eV": -6.5, "upper_mark_eV": -1.5}}, "states_at_the_fermi_level_per_eV_per_atom": 0.009, "mean_states_per_eV_per_atom_in_ranges_from_the_fermi_level": {"−1.5 to 0 eV": 0.22, "−0.3 to 0 eV": 0.016, "0 to 0.3 eV": 0.069, "0 to 1.5 eV": 0.74}, "shares_at_the_fermi_level_percent": {"Sb 5p": 38, "Sn 5p": 24, "Sn 5s": 16, "Sb 5s": 8, "Ba 5d": 6, "the rest": 7}, "states_at_the_fermi_level_per_eV_per_atom_of_its_element": {"Ba 5d": 0.003, "Sn 5s": 0.004, "Sn 5p": 0.005, "Sb 5s": 0.002, "Sb 5p": 0.008}}, "structure": {"cell": {"a": 4.494, "c": 33.429}, "sites": [["Ba", "3a", 0, 0, 0], ["Sn", "6c", 0, 0, 0.4454], ["Sb", "6c", 0, 0, 0.2646]], "relaxed_in": "r²SCAN+rVV10", "starting_structure": "a calculated one from the Alexandria database"}, "ground_state": {"method": "r²SCAN+rVV10", "program": "our DFT code", "energy_above_hull_meV_per_atom": 106, "magnetic_order": "none"}, "notes_on_the_results": {"notes": ["Part of Sn 5p lies far down, among the s bands, which pull its lower mark down to −8.6 eV, so that isn't given as a value.", "Within 1.5 eV of the Fermi level the density of states, per eV and atom and averaged over about 0.1 eV, is highest (1.27) at +1.30 eV. Within 1.5 eV of the Fermi level it is lowest (0.006) at −0.05 eV.", "The remaining notes are on the crystal's structure and ground state.", "Another structure of this formula, one from Alexandria in space group R-3m too but 13% smaller in volume, lies 105 meV per atom below the crystal.", "The ground state's bands, in r²SCAN+rVV10, touch or overlap only slightly, and that functional can close a real gap."]}, "run_times": {"this_property": ["Our DFT code, r²SCAN+rVV10 single point with density of states, 2 runs (5 atoms, 8×8×8 k-mesh, 17×17×17 k-mesh for the density of states): 23 to 25 s each on 16 vCPUs (AMD EPYC).", "Of these, the runs added for the analysis of the shells (methods run: r²SCAN+rVV10) used 6.7 vCPU-minutes.", "Of these, the runs added for the analysis of the Fermi level (methods run: r²SCAN+rVV10) used 6.1 vCPU-minutes.", "A calculation may also rest on runs that weren't added for it."]}}